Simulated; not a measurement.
{"formula": "IrAuZn", "space_group": "P4/nmm", "property": "Mössbauer parameters", "of": {"nucleus": "197Au"}, "method": {"name": "r²SCAN", "program": "dft", "known_error": "Those of linear gold(I) were 11 to 38% too small, and those of square-planar gold(III) up to 1.9 mm/s off, most of all where the measured one is near zero."}, "notes": ["Spin–orbit coupling is left out, which can move the gradients at and beside Ir and Au. In our tests it moved some heavy elements' by next to nothing, and Bi's in Bi₂Se₃ by over half."], "values": {"sites": {"Au": {"isomer_shift_mm_per_s": null, "quadrupole_splitting_mm_per_s": 1.23, "Vzz_1e21_V_per_m2": 11.6, "asymmetry": 0, "Vzz_axis": "along c"}}}, "structure": {"origin_choice": 2, "cell": {"a": 2.775, "c": 11.774}, "sites": [["Ir", "2c", 0.25, 0.25, 0.0769], ["Au", "2c", 0.25, 0.25, 0.3992], ["Zn", "2c", 0.25, 0.25, 0.768]], "relaxed_in": "r²SCAN", "starting_structure": "a calculated one from the Alexandria database"}, "ground_state": {"method": "r²SCAN", "program": "dft", "energy_above_hull_meV_per_atom": 26, "magnetic_order": "none"}, "notes_on_the_results": {"notes": ["The parameters are for atoms at rest. Velocities are for the γ ray of 77.3 keV. The splitting has the sign of eQVzz, for the ground level's tabulated quadrupole moment Q of +547 mb (Stone, IAEA, INDC(NDS)-0833, 2021).", "At Au the isomer shift comes out as +0.87 mm/s.", "By Löwdin's projections in the DFT code, Au's d orbitals hold 9.77 electrons, and dxy + dx²−y² − (dxz + dyz)/2 − dz² is −0.02, with z along the axis of Vzz. These counts move charge from anions to cations, so they compare only between sites with like neighbours, and to about 0.03 electron. A positive imbalance makes Vzz more positive, but uneven p orbitals, which aren't counted, often outweigh it.", "The isomer shift is against a source in Pt, from the density at the nucleus by a straight line that is fitted to the measured shifts of 12 sites. It misses those by nearly a fifth of their range, so the shift isn't given as a value."]}, "run_times": {"this_property": ["r²SCAN single point with electric field gradients (6 atoms, 4,410 k-points): 28 s on 4 vCPUs (Intel Xeon).", "r²SCAN single point with electric field gradients on a coarser k-mesh as a check (6 atoms, 2,048 k-points): 18 s on 4 vCPUs (Intel Xeon).", "r²SCAN single point (6 atoms, 972 k-points): 19 s on 4 vCPUs (AMD EPYC).", "Together these used 4.3 vCPU-minutes."]}}